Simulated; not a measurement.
{"step": "OSiO* → SiO* + O*", "face": "Al₃Sc(111)", "about": "Part of a survey of atoms and small clusters of C, B, Si and P, some with N or O, which a precursor or co-reactant might leave in the thermal atomic layer deposition of Al3Sc on itself. The slab was cut from the crystal at rev-vdW-DF2's lattice (a = 4.094 Å), and is 7.3 Å thick, with its lowest 50% of atoms held and Al and Sc outermost. In rev-vdW-DF2 it had the lowest surface energy of 9 endings of 5 low-index faces that aren't polar, each in its smallest cell, at chemical potentials midway between those of the film's equilibria with its two neighbouring solids. In rev-vdW-DF2's tests of this slab with Cl, CO and an adatom, a finer k-mesh than the energies' moved an energy of adsorption by up to 0.03 eV (2.3%), a wider cell (where the site was the same) by 0.04 eV (2.8%), and more held layers by 0.11 eV (7.6%), where the percentages are of those energies' mean size.", "method": "Plane-wave PAW DFT in our DFT code. rev-vdW-DF2 made the structures and vibrations, from starts that learned potentials proposed, and r²SCAN+rVV10, optB88-vdW and RPBE are single points on those structures. optB88-vdW is close kin to rev-vdW-DF2, so their agreement shows little, and RPBE has no dispersion, so it binds large fragments too weakly. A star marks what is adsorbed. Each fragment is alone in its cell on a clean face, where a film that grows is crowded and rough. Energies are electronic, with no zero-point energy unless they say so. The slab is Al48Sc16, with its lowest 32 atoms held, in a cell of 1.16 nm² by 22.5 Å, with a dipole correction. Its k-mesh is 2×2 shifted for structures and 3×3 shifted for energies, which are extrapolated from a Gaussian smearing of 0.2 eV. Each energy had a search for lower electronic states. rev-vdW-DF2's also tested for a magnet, and the other methods have spin only where it found one. Wavenumbers are with the slab held still, so by the reduced mass the stretch of a bond to one of its atoms is too low, by up to about half where that atom is much the lighter. Reactants and products are each at their lowest found, and apart, from runs that aren't among those timed here. Atoms count as bonded within 1.22 times the sum of their covalent radii plus 0.1 Å, and hollows of different stacking aren't told apart.", "search": "The learned potential PET-MAD began 18 scans and 40 guesses with the bonds half made, and refined the lowest, which it also tried at 24 other places. Another learned potential climbed from 32 copies of the lowest tops. DFT tried 3 of the lowest paths, and a lower one may exist. Moves between sites and conformers are taken to be faster than the step. One calculator jumped between all these structures, which is the likely cause of any warning on its trajectory's energy.", "known_errors": ["Against 15 barriers of small molecules on Ru, Rh, Ir and NiAl, derived from measurements (three are those of functionals that match molecular beams, one of them RPBE), the mean absolute error was 0.41 eV (46% of the mean size) in rev-vdW-DF2, 0.50 (55%) in r²SCAN+rVV10, 0.35 (39%) in optB88-vdW and 0.16 (18%) in RPBE. On average rev-vdW-DF2 put the 7 from the gas 0.56 eV (77%) too low, the 5 splittings on the surface 0.29 eV (31%) too low and the 3 recombinations 0.28 eV (22%) too high. In rev-vdW-DF2, 29 differences between them of over 0.2 eV (0.87 on average) were 58% off, and 86% had the right sign. So rev-vdW-DF2 missed our pass mark (0.2 eV and 25%, with differences under 50% off and 85% right in sign). RPBE met it. Trends between faces are barely tested. No measured case had a halogen, a precursor or a large ligand, or was on Mo or a silicide.", "No measured case had B, Si, P, a bare cluster or a C–C scission, and the error in an energy of formation grows with each atom.", "A random 162 steps were searched again on PET-MAD alone, about three times as hard and from another seed. In rev-vdW-DF2 its top was over 0.1 eV lower (about 14% of a typical barrier) in 24, and that much higher in 11. Only 10 of the lower ones were converged saddles that lead to the products, and those were at most 0.5 eV lower.", "As a test of the program alone, VASP made r²SCAN+rVV10 single points on the same structures for 1099 steps of smaller fragments without spin. Its barriers differed from our DFT code's by a mean 0.004 eV (0.6% of their mean size), and by at most 0.03."], "outcome": "The top is a saddle that was converged on DFT's forces, with a negative curvature along its mode. DFT relaxations from its two sides gave the structures before and after it. Those could stop at 0.05 eV/Å, so either may be a shelf and no true minimum.", "top_above_the_reactants_eV": {"rev-vdW-DF2": 0.22, "r²SCAN+rVV10": 0.29, "optB88-vdW": 0.17, "RPBE": 0.25, "range": "0.12 eV, 52% of their mean size (0.12 eV without RPBE)"}, "reaction_energy_eV": {"rev-vdW-DF2": -0.21, "r²SCAN+rVV10": -0.23, "optB88-vdW": -0.24, "RPBE": -0.25, "range": "0.04 eV, 17% of their mean size (0.03 eV without RPBE)", "signs": "agree"}, "rates": {"about": "By transition-state theory, at kT/h over the highest in free energy of the top and the two sides, with no tunnelling, diffusion or count of equivalent paths. Where two fragments meet, a constant is per site, and is to be multiplied by both coverages. The adsorbate's atoms vibrate harmonically on a rigid slab, with imaginary modes and those under 50 cm⁻¹ raised to that, which understates the entropy of what is loosely bound.", "°C": [200, 300, 400], "forward": {"rev-vdW-DF2_zero_point_change_to_the_top_eV": 0.0, "rev-vdW-DF2_prefactor_over_the_top_at_300_°C_per_s": "2.7e+12", "log10_rate_constant_per_s": {"rev-vdW-DF2": [10.0, 10.4, 10.7], "r²SCAN+rVV10": [9.3, 9.9, 10.2], "optB88-vdW": [10.6, 10.9, 11.1], "RPBE": [9.7, 10.2, 10.5], "range": [1.3, 1.0, 0.9], "range_without_RPBE": [1.3, 1.0, 0.9]}}, "backward": {"rev-vdW-DF2_zero_point_change_to_the_top_eV": 0.0, "rev-vdW-DF2_prefactor_over_the_top_at_300_°C_per_s": "2.7e+12", "log10_rate_constant_per_s": {"rev-vdW-DF2": [7.8, 8.6, 9.2], "r²SCAN+rVV10": [6.9, 7.9, 8.6], "optB88-vdW": [8.0, 8.8, 9.3], "RPBE": [7.0, 8.0, 8.6], "range": [1.1, 0.9, 0.7], "range_without_RPBE": [1.1, 0.9, 0.7]}}}, "in_rev-vdW-DF2": {"apart": {"OSiO*": "O to 2 Al and 1 Sc (×2); Si to 3 Al", "O*": "O to 2 Al and 1 Sc", "SiO*": "O to 2 Al and 1 Sc; Si to 3 Al"}, "along_the_path": {"before": {"eV_against_the_top_on_the_structures_mesh": -0.07, "parting_O1–Si2_Å": 1.92, "bonded": "O to 2 Al and 1 Sc; Si to 3 Al; O to 1 Al and 1 Sc"}, "top": {"eV_against_the_top_on_the_structures_mesh": 0.0, "parting_O1–Si2_Å": 2.37, "bonded": "O to 2 Al and 1 Sc; Si to 2 Al and 1 Sc; O to 1 Al and 1 Sc"}, "after": {"eV_against_the_top_on_the_structures_mesh": -0.31, "parting_O1–Si2_Å": 3.59, "bonded": "O to 2 Al and 1 Sc; Si to 1 Al and 1 Sc; O to 1 Al and 1 Sc"}}, "at_the_top": {"bonds_to_the_slab_Å": {"O1–Al(s)": [1.84, 1.86], "O1–Sc(s)": [2.16], "Si2–Al(s)": [2.6, 2.78], "Si2–Sc(s)": [3.16], "O3–Al(s)": [1.86], "O3–Sc(s)": [2.15]}, "own_bonds_Å": {"Si2–O3": 1.72}, "bader_charge_e": -2.62, "bader_charges_e": {"O1": -1.66, "Si2": 0.69, "O3": -1.65}, "work_function_eV": {"clean": 4.43, "with_it": 4.42}, "d_band_centre_of_the_bonded_atoms_when_clean_eV": 1.95, "largest_move_of_a_slab_atom_Å": 0.3, "wavenumbers_cm-1": "124i 147 220 257 345 354 414 519 624", "structure_Å": "O1 0.00 0.00 0.79; Si2 1.35 -1.52 2.01; O3 0.17 -2.59 1.35; Sc(s) -1.67 1.01 -0.14; Al(s) 1.31 0.98 -0.07; Al(s) -0.55 -1.58 -0.03; Sc(s) 1.14 -3.92 -0.05; Al(s) 2.87 -1.51 -0.10"}}, "run_times": ["a search for a fragment's poses with the learned potential PET-MAD (67 atoms): 219 s on 16 vCPUs (AMD EPYC).", "a search for a step's saddles with the learned potential PET-MAD (67 atoms): 225 s on 16 vCPUs (AMD EPYC).", "rev-vdW-DF2 search for a saddle and its ends in our DFT code, with the learned potential PET-MAD choosing the steps (67 atoms): 372 s on 16 vCPUs (AMD EPYC).", "rev-vdW-DF2 relaxation of a slab in our DFT code (64 atoms): 17 s on 16 vCPUs (AMD EPYC).", "rev-vdW-DF2 single point on a slab in our DFT code, with a search for lower electronic states, 3 runs (64 to 67 atoms): 12 to 148 s each on 16 vCPUs (AMD EPYC, Intel Xeon).", "r²SCAN+rVV10 single point on a slab in our DFT code, with a search for lower electronic states, 2 runs (64 to 67 atoms): 69 to 159 s each on 16 vCPUs (AMD EPYC, Intel Xeon).", "optB88-vdW single point on a slab in our DFT code, with a search for lower electronic states, 2 runs (64 to 67 atoms): 26 to 29 s each on 16 vCPUs (AMD EPYC, Intel Xeon).", "RPBE single point on a slab in our DFT code, with a search for lower electronic states, 2 runs (64 to 67 atoms): 24 to 25 s each on 16 vCPUs (AMD EPYC).", "searches for saddles and their ends with a learned potential, and not DFT (67 atoms): 13 s on one shared H100.", "rev-vdW-DF2 force constants of an adsorbate by finite differences in our DFT code (67 atoms): 152 s on 16 vCPUs (AMD EPYC)."]}